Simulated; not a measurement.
{"material": "amorphous As₂₂Ge₁₅Se₄₄Te₁₉", "family": "selector and phase-change alloys", "design": {"base": "Se", "second": "As", "second_percent": 22, "third": "Ge", "third_percent": 15, "fourth": "Te", "fourth_percent": 19}, "nominal_atomic_percent": {"As": 22.0, "Ge": 15.0, "Se": 44.0, "Te": 19.0}, "method": "One cell of this glass, which learned potentials quenched from the melt and DFT then relaxed. One cell's values scatter about the glass's. The melts were cooled under a load, which was chosen to bring six trial glasses near their measured densities. So fast a quench leaves more disorder than a real glass has, and the composition may really crystallise or unmix. VASP then calculated the cells in r²SCAN+rVV10 at one k-point, without spin. A cell counts as relaxed if no force is over 0.15 eV/Å. A learned potential proposes how the ions follow a strain or a field, and directions in which it slides are pinned. That can leave one cell's modulus a fifth too high. The moduli are Voigt's averages, an upper bound. Neighbours are counted within 0.4 Å of the sum of their covalent radii but not across four-membered rings, and their means are over the atoms. The mean bond length averages each kind of bond's median. The formation energy is from the elements' crystals and molecules, whose runs had their own cutoff and k-meshes, with no correction. The electrons' responses are plain r²SCAN's. The spectrum is of independent electrons on a finer mesh, with the empty bands raised by HSE06's shift. Tauc's line is fitted where α is 100,000 to 400,000 per cm. The index is at 1550 nm, from that spectrum alone. The index leaves out the defects' absorption, below the Tauc gap or under 0.25 eV in r²SCAN. A nearly gapless cell's index can be a fifth from the others'.", "check_against_measurements": {"summary": "Against measurements on chalcogenide films and glasses, this method's mean error, and its root-mean-square error in a change, were: density 3% low and 4% (32 cases, and 1 with no value); Young's modulus 14% low and 20% (32 cases); index 7% high and 11% (18 cases); dielectric constant κ 4% high and 24% (8 cases, and 2 with no value); Tauc gap 22% low and 29% (27 cases). Over amorphous materials of all sorts, they were 1% high and 2% for 50 bond lengths, and 1% high and 13% for 53 coordination numbers. Between like materials the Tauc gap did no better than predicting no change. There were too few cases to judge dielectric constant κ. No formation energy or thermal conductivity was compared.", "properties": {"density": {"bar": "met", "least_change_taken_as_resolved": "10%"}, "Young's modulus": {"bar": "missed, with an error in a change of 20%, against a bar of 13% and 44% for predicting no change", "least_change_taken_as_resolved": "22%"}, "refractive index": {"bar": "missed, with an error in a change of 11%, against a bar of 3.5% and 22% for predicting no change", "least_change_taken_as_resolved": "13%"}, "mean bond length": {"bar": "missed, with an error in a change of 2.7% among films, against a bar of 2% and 22% for predicting no change", "least_change_taken_as_resolved": "4%"}, "mean coordination number": {"bar": "missed, with an error in a change of 13% (15% among films), against a bar of 10% and 69% for predicting no change", "least_change_taken_as_resolved": "17%"}}, "failed": {"Tauc gap, between like materials": "an error in a change of 29%, against a bar of 9% and 24% for predicting no change"}}, "atoms_in_the_cell": {"As": 22, "Ge": 15, "Se": 44, "Te": 19}, "density_g_per_cm3": 4.643, "youngs_modulus_gpa": 15.716, "mean_coordination": 2.54, "mean_bond_length_angstrom": 2.481, "formation_energy_ev_per_atom": -0.064, "static_dielectric_constant": 12.438, "refractive_index": 2.995, "tauc_gap_ev": 1.284, "bulk_modulus_gpa": 15.673, "shear_modulus_gpa": 5.896, "electronic_dielectric_constant": 8.663, "hse06_gap_between_levels_at_gamma_ev": 1.227, "failures": [], "structure_from_the_learned_potential": {"cubic_cell_side_angstrom": 14.486, "positions_angstrom": {"As": [[13.733, 4.066, 1.423], [10.908, 7.579, 1.992], [1.069, 14.311, 0.216], [11.928, 11.72, 5.914], [12.161, 3.857, 10.159], [12.42, 1.034, 8.518], [3.105, 2.562, 8.326], [3.637, 6.257, 8.529], [2.267, 7.608, 1.082], [8.512, 13.429, 13.211], [8.867, 8.366, 0.811], [6.275, 6.532, 10.928], [7.315, 8.552, 4.428], [3.527, 13.35, 9.021], [10.616, 2.651, 3.83], [12.132, 10.617, 0.802], [4.271, 6.381, 4.595], [12.815, 9.871, 4.557], [3.764, 2.132, 1.78], [13.965, 13.122, 6.084], [8.054, 1.351, 12.758], [4.616, 4.345, 1.257]], "Ge": [[8.064, 0.657, 2.024], [12.295, 10.727, 8.116], [14.125, 7.541, 12.877], [2.771, 12.664, 0.885], [6.871, 13.806, 7.852], [4.846, 10.483, 13.595], [1.291, 10.899, 12.846], [13.865, 1.178, 3.809], [9.965, 8.439, 7.422], [1.603, 3.866, 5.433], [12.18, 8.147, 6.247], [5.001, 3.254, 11.649], [7.69, 1.285, 5.683], [11.884, 4.804, 13.215], [4.109, 10.102, 2.949]], "Se": [[3.612, 12.422, 3.076], [1.05, 3.754, 7.745], [4.412, 4.846, 13.372], [3.163, 9.617, 12.142], [13.667, 8.799, 7.96], [7.422, 13.068, 10.014], [11.936, 13.025, 0.835], [3.984, 4.059, 5.183], [10.298, 10.009, 9.175], [9.031, 3.236, 5.552], [8.607, 13.641, 6.243], [2.144, 8.729, 3.251], [2.801, 2.848, 10.715], [13.573, 1.911, 10.471], [2.0, 0.428, 8.035], [5.646, 7.611, 8.871], [13.914, 9.751, 11.95], [1.603, 1.728, 4.35], [11.03, 13.811, 9.513], [14.018, 13.292, 3.666], [8.146, 2.404, 0.416], [5.364, 9.247, 1.111], [10.44, 3.574, 11.849], [4.6, 12.791, 13.854], [5.403, 9.969, 4.934], [6.466, 1.654, 7.713], [4.93, 12.62, 7.158], [10.798, 2.838, 8.471], [14.339, 7.474, 0.796], [9.429, 6.325, 8.429], [12.367, 2.051, 5.41], [10.046, 0.39, 3.318], [7.987, 13.01, 0.998], [11.848, 7.038, 12.443], [13.114, 1.743, 1.646], [2.393, 5.26, 1.786], [8.341, 9.742, 6.263], [11.383, 4.77, 1.048], [9.695, 6.38, 3.643], [12.529, 5.8, 5.959], [5.696, 1.082, 12.281], [1.408, 11.642, 6.125], [1.296, 10.781, 0.704], [6.555, 4.249, 10.159]], "Te": [[6.137, 10.796, 9.731], [6.07, 1.067, 3.643], [8.804, 7.238, 10.736], [13.319, 12.568, 9.606], [7.431, 5.671, 2.413], [10.099, 10.088, 13.696], [8.388, 6.036, 14.203], [2.776, 7.516, 6.438], [1.014, 13.422, 12.212], [1.175, 5.839, 11.625], [10.675, 10.167, 3.045], [1.871, 7.74, 9.694], [6.689, 6.222, 5.589], [14.442, 5.591, 4.248], [1.886, 11.282, 8.602], [14.224, 3.619, 13.309], [11.196, 13.716, 13.01], [2.573, 1.837, 14.036], [6.956, 9.843, 12.173]]}}, "structure_relaxed_by_dft": {"cubic_cell_side_angstrom": 14.563, "positions_angstrom": {"As": [[13.716, 3.878, 1.586], [10.993, 7.475, 2.22], [1.102, 14.435, 0.491], [12.022, 11.905, 5.949], [12.488, 4.001, 10.346], [12.581, 1.135, 8.606], [3.018, 2.518, 8.286], [3.714, 6.304, 8.442], [2.158, 7.457, 1.214], [8.364, 13.386, 13.308], [8.911, 8.227, 1.02], [6.302, 6.621, 11.054], [7.476, 8.413, 4.402], [3.54, 13.33, 9.021], [10.712, 2.569, 3.909], [12.024, 10.603, 0.957], [4.208, 6.356, 4.517], [12.839, 9.938, 4.702], [4.068, 2.103, 1.623], [14.162, 13.181, 6.058], [8.175, 1.267, 12.788], [5.533, 3.683, 0.786]], "Ge": [[8.2, 0.632, 2.046], [12.245, 10.952, 8.198], [14.225, 7.808, 13.013], [2.828, 12.731, 0.801], [6.839, 13.866, 7.907], [4.715, 10.588, 13.35], [1.126, 11.141, 12.938], [13.942, 1.081, 3.664], [10.0, 8.498, 7.506], [1.488, 3.926, 5.366], [12.222, 8.213, 6.412], [5.018, 3.315, 11.617], [7.819, 1.305, 5.79], [12.084, 4.989, 13.372], [4.267, 10.141, 2.697]], "Se": [[3.897, 12.486, 2.895], [0.866, 3.498, 7.633], [4.393, 4.707, 13.495], [2.916, 9.918, 11.936], [13.634, 9.034, 8.161], [7.233, 13.126, 10.095], [11.798, 13.025, 0.913], [3.885, 4.111, 5.342], [10.174, 10.251, 9.134], [9.296, 3.151, 5.799], [8.597, 13.678, 6.312], [2.286, 8.884, 3.229], [2.811, 2.966, 10.688], [13.797, 1.973, 10.532], [1.973, 0.347, 8.104], [5.611, 7.723, 9.006], [13.826, 9.982, 12.077], [1.568, 1.924, 4.0], [11.083, 14.093, 9.67], [14.168, 13.267, 3.632], [8.688, 2.242, 0.347], [5.283, 9.268, 0.727], [10.737, 3.656, 11.983], [4.48, 12.902, 13.655], [5.67, 10.041, 4.611], [6.5, 1.659, 7.77], [4.919, 12.702, 7.11], [11.205, 3.144, 8.509], [14.317, 7.757, 0.838], [9.544, 6.38, 8.585], [12.544, 1.947, 5.374], [10.071, 0.284, 3.494], [7.837, 13.095, 1.034], [11.98, 7.185, 12.516], [12.924, 1.595, 1.579], [2.115, 5.361, 2.252], [8.302, 9.668, 6.317], [11.443, 4.794, 1.095], [9.764, 6.219, 3.824], [12.553, 5.93, 6.071], [5.769, 1.21, 12.44], [1.406, 11.579, 6.112], [1.362, 10.841, 0.693], [6.563, 4.365, 10.168]], "Te": [[6.109, 10.778, 9.602], [6.259, 1.251, 3.691], [8.862, 7.247, 10.864], [13.273, 12.744, 9.757], [7.549, 5.475, 2.461], [9.994, 10.035, 13.956], [8.494, 5.967, 14.35], [3.074, 7.808, 6.41], [0.663, 13.692, 12.556], [1.374, 6.153, 11.882], [10.659, 10.129, 3.229], [1.508, 7.346, 9.357], [6.642, 6.153, 5.574], [0.052, 5.814, 4.242], [1.894, 11.286, 8.599], [14.481, 3.993, 13.596], [11.068, 13.525, 13.116], [2.548, 1.882, 14.168], [6.869, 9.902, 12.087]]}}, "run_times": ["melt and quench on a learned NEP in LAMMPS, and an anneal on PET-MAD-S 1.6, 6 runs (100 atoms): 754 to 1,380 s each on 4 vCPUs (AMD EPYC).", "r²SCAN+rVV10 relaxation in VASP, 6 runs (100 atoms): 499 to 1,626 s each on 16 vCPUs (AMD EPYC).", "r²SCAN response to a field in VASP, 4 runs (100 atoms): 1,269 to 2,968 s each on 16 vCPUs (AMD EPYC, Intel Xeon).", "r²SCAN+rVV10 force constants in VASP, 4 runs (100 atoms): 505 to 606 s each on 16 vCPUs (AMD EPYC, Intel Xeon).", "r²SCAN+rVV10 elastic constants in VASP, 6 runs (100 atoms): 985 to 1,586 s each on 16 vCPUs (AMD EPYC, Intel Xeon).", "HSE06 levels in VASP, 4 runs (100 atoms): 171 to 206 s each on 16 vCPUs (AMD EPYC, Intel Xeon).", "r²SCAN optical spectrum in VASP, 4 runs (100 atoms): 473 to 703 s each on 16 vCPUs (AMD EPYC, Intel Xeon)."]}